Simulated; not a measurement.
{"formula": "ScMnGa", "space_group": "P6_3/mmc", "property": "plasma frequency and Fermi velocity", "method": {"name": "r²SCAN", "program": "The DFT code and BoltzTraP2 26.3.1", "known_error": "In our tests on 28 metals, its plasma frequencies missed the measured ones by 13% in the median and were mostly too high, most of all in the magnets Fe and FeSn, at 1.7 and 2.6 times the measured."}, "notes": ["BoltzTraP2 interpolated the bands from 576 irreducible k-points. The sums over the Fermi surface are at 300 K, without spin–orbit coupling, averaged over magnetic domains. The plasma frequency is Drude's, unscreened. All electrons are taken to have one mean free path λ, which isn't calculated. Correlations that make electrons heavier are left out.", "These are the figures of the magnetic order that is given, and can change much with that order.", "The remaining notes are on the crystal's structure and ground state.", "A non-collinear magnetic order, of which none was calculated, may be lower.", "r²SCAN can give a metal moments that are too large, or that the real one lacks, and can choose the wrong order.", "r²SCAN's large moments on Mn made several metals' volumes over 5% too large in our tests."], "caution": "The crystal's structure or ground state is in some doubt; see the notes after the results.", "structure": {"cell": {"a": 4.473, "c": 6.107}, "sites": [["Sc", "2a", 0, 0, 0], ["Mn", "2c", "1/3", "2/3", 0.25], ["Ga", "2d", "1/3", "2/3", 0.75]], "relaxed_in": "r²SCAN", "starting_structure": "a calculated one from the Alexandria database"}, "values": {"plasma_frequency_eV": 2.65, "rms_fermi_velocity_1e5_m_per_s": 2.7, "resistivity_times_mean_free_path_1e-16_ohm_m2": 20.7, "lowest_plasma_frequency_eV": 1.99, "highest_plasma_frequency_eV": 3.63, "resistivity_times_mean_free_path_along_best_axis_1e-16_ohm_m2": 12.5, "resistivity_times_mean_free_path_along_worst_axis_1e-16_ohm_m2": 30.8}, "ground_state": {"method": "r²SCAN", "program": "dft", "energy_above_hull_meV_per_atom": 39, "magnetic_order": "antiferromagnetic"}, "notes_on_the_results": {"notes": ["The plasma frequency is 1.99 eV in the ab plane and 3.63 along c, with a root mean square of 2.65. On their own k-mesh, these sums have 0.65 states per eV and atom at the Fermi level.", "The resistivity times λ is 30.8 × 10⁻¹⁶ Ω m² in the ab plane and 12.5 along c, with a harmonic mean of 20.7.", "The remaining notes are on the crystal's structure and ground state.", "The crystal lies 39 meV per atom above another structure of this formula, one from our own calculations in space group P-62m.", "In its magnetic order, a distortion strains the crystal by up to 0.4% and shifts atoms by up to 0.05 Å, which is averaged out in the structure that is given."]}, "run_times": {"this_property": ["r²SCAN single point with band energies, 8 runs (24 atoms, 288 k-points, spin-polarised): from 51 s (bands at 42 k-points) to 5.3 min (bands at 320 k-points) on 16 vCPUs (Intel Xeon), summing to 25 min.", "BoltzTraP2, band interpolation and Boltzmann transport, 4 runs (24 atoms): from 3 s (18 bands, 42 irreducible k-points) to 6 s (20 bands, 576 irreducible k-points) on 4 vCPUs (Intel Xeon), summing to 16 s.", "Together these used 6.7 vCPU-hours."]}}